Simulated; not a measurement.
{"formula": "ZnC2H6", "space_group": "P2_1/c", "property": "Bader charges", "method": {"name": "r²SCAN+rVV10, with Bader's analysis of the density", "program": "our DFT code", "known_error": "In our tests on over 100 crystals, our DFT code's and VASP's mean charges of an element differed by 0.01 e in the median, and by about 0.3 e at most, in perchlorates, where our DFT code's match a calculation with all the electrons."}, "notes": ["A Bader charge is not an oxidation state: in a salt it's usually smaller, and in an alloy it also counts how the atoms share the space.", "Our own script averages the atoms' charges, and gives any maximum of the density on a bond between two like atoms of a non-metal or metalloid to those atoms.", "The remaining notes are on the crystal's structure and ground state.", "In a crystal of molecules, the gap in r²SCAN+rVV10 was typically 35 to 45% narrower than by G₀W₀ in our tests."], "values": {"mean_charges_e": {"Zn": 0.83, "C": -0.42, "H": 0.0}, "mean_basin_volumes_Å3": {"Zn": 17.3, "C": 12.6, "H": 6.7}}, "structure": {"cell": {"a": 3.822, "b": 6.676, "c": 7.662, "beta": 122.2}, "sites": [["Zn", "2a", 0, 0, 0], ["C", "4e", 0.1254, 0.1962, 0.2103], ["H", "4e", 0.1408, 0.713, 0.2736], ["H", "4e", 0.1916, 0.1576, 0.6696], ["H", "4e", 0.3898, 0.1496, 0.3598]], "relaxed_in": "r²SCAN+rVV10", "starting_structure": "a calculated one from the Materials Project"}, "ground_state": {"method": "r²SCAN+rVV10", "program": "our DFT code", "energy_above_hull_meV_per_atom": 156, "magnetic_order": "none"}, "run_times": {"this_property": ["Our DFT code, r²SCAN+rVV10 single point with Bader charges (18 atoms, 224 k-points): 7 s on 16 vCPUs (Intel Xeon)."]}}